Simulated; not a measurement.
{"formula": "CaTiIr2Si", "space_group": "I-4m2", "property": "Mössbauer parameters", "of": {"nucleus": "193Ir"}, "method": {"name": "r²SCAN", "program": "dft", "known_error": "These runs use's own PAW data, which differ from the ground state's."}, "notes": ["Spin–orbit coupling is left out, which can move the gradients at and beside Ir. In our tests it moved some heavy elements' by next to nothing, and Bi's in Bi₂Se₃ by over half."], "values": {"sites": {"Ir": {"isomer_shift_mm_per_s": 1.99, "quadrupole_splitting_mm_per_s": -5.4, "Vzz_1e21_V_per_m2": -32.5, "asymmetry": 0.69, "Vzz_axis": "along c (towards a neighbouring Ir)"}}}, "structure": {"cell": {"a": 4.01, "c": 11.163}, "sites": [["Ca", "2a", 0, 0, 0], ["Ti", "2c", 0, 0.5, 0.25], ["Ir", "4e", 0, 0, 0.3814], ["Si", "2d", 0, 0.5, 0.75]], "relaxed_in": "r²SCAN", "starting_structure": "a calculated one from the Open Quantum Materials Database"}, "ground_state": {"method": "r²SCAN", "program": "dft", "energy_above_hull_meV_per_atom": 69, "magnetic_order": "none"}, "notes_on_the_results": {"notes": ["The parameters are for atoms at rest. Velocities are for the γ ray of 73 keV. The splitting has the sign of eQVzz, for the ground level's tabulated quadrupole moment Q of +751 mb (Stone, IAEA, INDC(NDS)-0833, 2021).", "By Löwdin's projections in the DFT code, Ir's d orbitals hold 8.10 electrons, and dxy + dx²−y² − (dxz + dyz)/2 − dz² is +0.15, with z along the axis of Vzz. These counts move charge from anions to cations, so they compare only between sites with like neighbours, and to about 0.03 electron. A positive imbalance makes Vzz more positive, but uneven p orbitals, which aren't counted, often outweigh it.", "The isomer shift is against Ir metal, from the density at the nucleus by a straight line that is fitted to the measured shifts of 7 sites. So few sites make the known error itself unsure, and five of them are complex ions, which we calculated in salts of our own choice."]}, "run_times": {"this_property": ["r²SCAN single point with electric field gradients (5 atoms, 4,608 k-points): 37 s on 4 vCPUs (Intel Xeon).", "r²SCAN single point with electric field gradients on a coarser k-mesh as a check (5 atoms, 2,048 k-points): 14 s on 4 vCPUs (Intel Xeon).", "r²SCAN single point (5 atoms, 972 k-points): 16 s on 4 vCPUs (AMD EPYC).", "Together these used 4.5 vCPU-minutes."]}}